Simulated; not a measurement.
{"formula": "BiOCl", "space_group": "P4/nmm", "property": "the optical frequencies, with the atoms that move in each", "method": {"name": "lattice dynamics at Γ, starting from the crystal as relaxed in revPBE", "program": "our DFT code", "run_in": "revPBE", "as_run": ["Our DFT code calculated the vibrations at Γ by perturbation theory in revPBE, for the relaxed crystal."], "in_general": "The harmonic frequencies at the zone centre of the primitive cell are calculated in the ground state's own method and magnetic order, for a metal or an insulator. They leave out the longitudinal shift, anharmonicity and the rest of the zone, so they can't show that a crystal is stable. Against 15 or more crystals' measurements, r²SCAN's and HSE06's highest frequency was typically 2 or 3% off, more if soft. Our DFT code gives the force constants, or VASP the forces on displaced atoms, from which our own scripts take them. The scripts impose the crystal's symmetry and the acoustic sum rule, and find the modes."}, "notes": ["Our DFT code calculated the vibrations at Γ by perturbation theory in revPBE, for the relaxed crystal."], "caution": "Some of these results are doubtful; see the notes after them.", "structure": {"origin_choice": 2, "cell": {"a": 3.925, "c": 10.138}, "sites": [["Bi", "2c", 0.25, 0.25, 0.1267], ["O", "2a", 0.75, 0.25, 0], ["Cl", "2c", 0.25, 0.25, 0.7312]], "relaxed_in": "revPBE", "starting_structure": "a measured one from the Crystallography Open Database"}, "values": {"lowest_optical_vibration_at_Γ_in_cm⁻¹": 45, "highest_vibration_at_Γ_without_the_longitudinal_shift_in_cm⁻¹": 484}, "notes_on_the_results": {"notes": ["Optical vibrations at Γ in cm⁻¹, each with the element that has the largest share of its kinetic energy: 45 (×2, 80% Cl), 48 (×2, 81% Bi), 88 (×2, 81% Cl), 126 (52% Bi), 151 (86% Cl), 177 (52% Cl), 266 (×2, 91% O), 368 (100% O), 427 (×2, 100% O), 484 (94% O). In a polar crystal these are the transverse frequencies.", "Each element's frequency in cm⁻¹, if one of its atoms moved in every primitive cell, all in step, with the other atoms held, as a root mean square over sites and directions: Bi 92, O 376 and Cl 109. That leaves out the forces between an atom and its own copies, the nearest 3.9 Å away, so an atom that moved alone could be far faster. The root mean square of all the frequencies at Γ, with the three acoustic ones as zero, is 232 cm⁻¹."], "on_the_method": {"caveats": ["Its layers, chains or molecules are all but unbound in this functional, so its volume probably depends on where the relaxation stopped."]}}, "run_times": {"this_calculation": ["Our DFT code, revPBE DFPT Γ-point phonons with their ground state (6 atoms, 64 k-points): 30 s on 4 vCPUs (Intel Xeon)."]}}